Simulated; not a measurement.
{"formula": "Sc2Ru2In", "space_group": "Immm", "property": "Mössbauer parameters", "of": {"nucleus": "99Ru"}, "method": {"name": "r²SCAN", "program": "dft", "known_error": "In our tests its isomer shifts missed 11 measured ones by 0.06 mm/s on average, of a range of 1.9."}, "notes": ["The parameters are for atoms at rest. Velocities are for the γ ray of 89.4 keV. The coupling is eQVzz, for the excited level's tabulated quadrupole moment Q of +231 mb (Stone, IAEA, INDC(NDS)-0833, 2021).", "The isomer shift is against Ru metal, from the density at the nucleus by a straight line that is fitted to the measured shifts of 11 sites. Four of those are complex ions, which we calculated in salts of our own choice. We haven't compared this nucleus's calculated couplings with measured ones.", "Spin–orbit coupling is left out, which can move the gradients at and beside In. In our tests it moved some heavy elements' by next to nothing, and Bi's in Bi₂Se₃ by over half."], "values": {"sites": {"Ru": {"isomer_shift_mm_per_s": 0.04, "quadrupole_coupling_mm_per_s": -0.17, "Vzz_1e21_V_per_m2": -2.16, "asymmetry": 0.09, "Vzz_axis": "along b (towards a neighbouring Ru)"}}}, "structure": {"cell": {"a": 4.437, "b": 5.591, "c": 7.565}, "sites": [["Sc", "4i", 0, 0, 0.291], ["Ru", "4g", 0, 0.286, 0], ["In", "2b", 0, 0.5, 0.5]], "relaxed_in": "r²SCAN", "starting_structure": "a calculated one from the Alexandria database"}, "ground_state": {"method": "r²SCAN", "program": "dft", "energy_above_hull_meV_per_atom": 100, "magnetic_order": "none"}, "notes_on_the_results": {"notes": ["By Löwdin's projections, Ru's d orbitals hold 7.54 electrons, and dxy + dx²−y² − (dxz + dyz)/2 − dz² is +0.27, with z along the axis of Vzz. These counts move charge from anions to cations, so they compare only between sites with like neighbours, and to about 0.03 electron. A positive imbalance makes Vzz more positive, but uneven p orbitals, which aren't counted, often outweigh it."]}, "run_times": {"this_property": ["r²SCAN single point with electric field gradients (5 atoms, 4,320 k-points): 20 s on 16 vCPUs (Intel Xeon).", "r²SCAN single point with electric field gradients (5 atoms, 2,025 k-points): 33 s on 4 vCPUs (Intel Xeon).", "r²SCAN single point (5 atoms, 1,152 k-points): 28 s on 4 vCPUs (Intel Xeon).", "Together these used 9.4 vCPU-minutes."]}}